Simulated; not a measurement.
{"formula": "PtTi3N2", "space_group": "P6_3/mmc", "property": "orbital make-up of the electronic states", "method": {"name": "r²SCAN, with Löwdin's projections of the states", "program": "our DFT code", "known_error": "In our tests on 61 crystals, our DFT code and VASP agreed within 0.05 eV on a centre and 1 point on a share nine times in ten, but another choice of orbitals often changes a share by 10 to 60% of itself, and typically moves a centre by 0.1 eV, or by 0.3 for an early metal's d and 0.7 for a metal's p."}, "notes": ["Our DFT code projects the states on free atoms' orbitals, made orthogonal by Löwdin's method, and our own script averages over energy, so counts and shares are approximate.", "A shell's centre is the mean energy of the middle 80% of its filled states, over all its element's atoms, and its marks are the means around their 10% and 90% points. Its count includes its share of the bonds, so a formally empty shell has one too.", "What a shell has below the lowest energy that is counted, as in the 2s bands of N, O and F, is left out, so its count can be short.", "Energies are from the Fermi level, and states are counted down to −12 eV. A shell may have gaps between its marks, so its centre is a mean and needn't be a level. Weight in a distant band can pull a mark far out, and the centre too.", "Densities of states are of both spins, and are converged to about 5%, except beside narrow peaks and in dips. Those at the Fermi level are averaged over about 0.1 eV, so beside a steep edge they take in its tail.", "The rest of the states lies in shells that aren't named, such as most elements' outer s, or in no orbital, as between the atoms. Most metals' empty p shells aren't projected on, so their neighbours' counts and shares take in part of that weight.", "These states are calculated without spin–orbit coupling, which would split Pt 5d."], "structure": {"cell": {"a": 2.992, "c": 18.012}, "sites": [["Pt", "2b", 0, 0, 0.25], ["Ti", "2a", 0, 0, 0], ["Ti", "4f", "1/3", "2/3", 0.1314], ["N", "4f", "1/3", "2/3", 0.5696]], "relaxed_in": "r²SCAN", "starting_structure": "a calculated one, made by putting other elements into a structure from the Materials Project or the Crystallography Open Database and relaxing it with the learned potential PET-OMat"}, "values": {"filled_shells": {"Pt 5d": {"electrons_per_atom": 8.9, "centre_eV": -3.81, "lower_mark_eV": -5.4, "upper_mark_eV": -1.8}, "Ti 3d": {"electrons_per_atom": 2.6, "centre_eV": -3.33, "lower_mark_eV": -6.5, "upper_mark_eV": -0.4}, "N 2p": {"electrons_per_atom": 4.2, "centre_eV": -5.75, "lower_mark_eV": -7.2, "upper_mark_eV": -4.4}}, "states_at_the_fermi_level_per_eV_per_atom": 0.43, "mean_states_per_eV_per_atom_in_ranges_from_the_fermi_level": {"−1.5 to 0 eV": 0.47, "−0.3 to 0 eV": 0.42, "0 to 0.3 eV": 0.69, "0 to 1.5 eV": 0.71}, "shares_at_the_fermi_level_percent": {"Ti 3d": 75, "Pt 5d": 11, "N 2p": 6, "the rest": 8}, "states_at_the_fermi_level_per_eV_per_atom_of_its_element": {"Pt 5d": 0.3, "Ti 3d": 0.65, "N 2p": 0.075}}, "ground_state": {"method": "r²SCAN", "program": "our DFT code", "energy_above_hull_meV_per_atom": 52, "magnetic_order": "none"}, "notes_on_the_results": {"notes": ["Within 1.5 eV of the Fermi level the density of states, per eV and atom and averaged over about 0.1 eV, is highest (1.06) at +1.20 eV. Within 1.5 eV of the Fermi level it is lowest (0.31) at −1.00 eV."]}, "run_times": {"this_property": ["Our DFT code, r²SCAN single point with density of states (12 atoms, 588 k-points, 2,500-point k-mesh for the density of states): 14 s on 16 vCPUs (AMD EPYC)."]}}